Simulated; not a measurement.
{"formula": "Zr3Ru3Ge2B", "space_group": "P-62m", "property": "Mössbauer parameters", "of": {"nucleus": "99Ru"}, "method": {"name": "r²SCAN", "program": "our DFT code", "known_error": "In our tests its isomer shifts missed 11 measured ones by 0.06 mm/s on average, of a range of 1.9."}, "notes": ["The parameters are for atoms at rest. Velocities are for the γ ray of 89.4 keV. The coupling is eQVzz, for the excited level's tabulated quadrupole moment Q of +231 mb (Stone, IAEA, INDC(NDS)-0833, 2021).", "The isomer shift is against Ru metal, from the density at the nucleus by a straight line that is fitted to the measured shifts of 11 sites. Four of those are complex ions, which we calculated in salts of our own choice. We haven't compared this nucleus's calculated couplings with measured ones."], "values": {"sites": {"Ru": {"isomer_shift_mm_per_s": -0.26, "quadrupole_coupling_mm_per_s": 0.41, "Vzz_1e21_V_per_m2": 5.24, "asymmetry": 0.67, "Vzz_axis": "along c"}}}, "structure": {"cell": {"a": 6.767, "c": 3.492}, "sites": [["Zr", "3f", 0.3867, 0, 0], ["Ru", "3g", 0.7698, 0, 0.5], ["Ge", "2d", "1/3", "2/3", 0.5], ["B", "1a", 0, 0, 0]], "relaxed_in": "r²SCAN", "starting_structure": "a calculated one, made by putting other elements into a structure from the Materials Project or the Crystallography Open Database and relaxing it with the learned potential PET-OMat"}, "ground_state": {"method": "r²SCAN", "program": "our DFT code", "energy_above_hull_meV_per_atom": 13, "magnetic_order": "none"}, "repeats": [{"of": "a Mössbauer calculation", "report": ["Mössbauer parameters of ⁹⁹Ru, by VASP in r²SCAN, for the crystal at rest and without moments. Every atom is held where it was in our DFT code's calculation of the quadrupole splitting.", "Ru: quadrupole coupling eQVzz +0.47 mm/s, from Vzz = +6.13 along c and η = 0.57.", "Vzz is in 10²¹ V/m², and the coupling is for Q = +231 mb, which is the excited level's.", "By ABINIT in r²SCAN, with every atom held where it was in our DFT code's calculation, the isomer shift of ⁹⁹Ru is −0.27 mm/s at Ru. ABINIT freezes the core electrons, so it has a straight-line calibration of its own, which misses 11 measured sites by 0.06 mm/s on average.", "ABINIT's shift is for our DFT code's structure, and comes from a line of its own, fitted to nearly the same measured crystals. The number of sites follows from the structure, which the repeat holds, so it isn't checked."]}], "notes_on_the_results": {"notes": ["By Löwdin's projections, Ru's d orbitals hold 7.29 electrons, and dxy + dx²−y² − (dxz + dyz)/2 − dz² is −0.06, with z along the axis of Vzz. These counts move charge from anions to cations, so they compare only between sites with like neighbours, and to about 0.03 electron. A positive imbalance makes Vzz more positive, but uneven p orbitals, which aren't counted, often outweigh it."]}, "run_times": {"this_property": ["Our DFT code, r²SCAN single point with electric field gradients (9 atoms, 3,312 k-points): 20 s on 16 vCPUs (AMD EPYC).", "Our DFT code, r²SCAN single point with electric field gradients (9 atoms, 1,800 k-points): 41 s on 4 vCPUs (AMD EPYC).", "Our DFT code, r²SCAN single point (9 atoms, 896 k-points): 38 s on 4 vCPUs (AMD EPYC).", "Together these used 11 vCPU-minutes."]}}